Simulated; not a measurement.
{"formula": "TiNbS4", "space_group": "C2/m", "property": "relaxed structure and formation energy", "method": {"name": "r²SCAN+rVV10", "program": "dft", "known_error": "On layered crystals in our tests, it missed measured formation enthalpies by 0.08 eV per atom and volumes by 1.9% on average. Its competing phases and elements may have used any of our builds. Put on one zero, their energies agreed within 0.13 meV per atom in nine of ten, but about one magnetic run in fifty ended in another state."}, "notes": ["A learned potential took the relaxation's first steps, and DFT finished it. No distortion of lower symmetry was looked for, except any that an order of spins or orbitals brings, so the crystal may be unstable against one.", "The hull is built from a list of measured and predicted phases of these elements, in the same method. Most of those were relaxed by a learned potential and then loosely by DFT, which in a few left the potential's cell as it was.", "In our tests the cohesive energies of 22 transition metals missed by 0.4 eV per atom on average, and a compound carries its elements' errors in proportion.", "The states at the Fermi level are averaged over about 0.1 eV.", "A label such as S1 counts that element's sites, in the structure's order.", "The formation energy is relative to ω-Ti (lower in r²SCAN+rVV10 than its usual form), bcc Nb and orthorhombic S₈.", "Our list of phases has no other structure of this formula, so none was compared."], "values": {"formation_energy_eV_per_atom": -1.347, "energy_above_hull_meV_per_atom": 24, "cohesive_energy_eV_per_atom": 5.35, "band_gap_eV": 0.0, "states_at_fermi_level_per_eV_per_atom": 0.39, "unenhanced_sommerfeld_coefficient_mJ_per_K2_per_mol_of_atoms": 0.92, "density_g_per_cm3": 3.85, "volume_Å3_per_atom": 19.34, "magnetic_order": "none", "dimensions_of_bonding": 2, "is_polar": false, "nearest_neighbours_Å": {"Ti–S": 2.43, "Nb–S": 2.46}, "neighbours": {"Ti": "6 S at 2.43 Å [TiS₆ octahedron, angles 87 to 93°]", "Nb": "6 S (2 at 2.46 and 4 at 2.47 Å) [NbS₆ octahedron, angles 86 to 94°]", "S1": "1 Ti at 2.43 Å and 2 Nb at 2.47 Å", "S2": "2 Ti at 2.43 Å and 1 Nb at 2.46 Å"}, "shortest_distances_of_other_pairs_Å": {"Ti–Ti": 3.38, "Nb–Nb": 3.38, "Ti–Nb": 3.39}, "lowest_mixture_of_other_formulas": [{"formula": "TiS2", "space_group": "P-3m1", "share_of_atoms": 0.417, "formation_energy_eV_per_atom": -1.515, "structure_is_from": "the Materials Project"}, {"formula": "TiNb4S8", "space_group": "P6_3/mmc", "share_of_atoms": 0.361, "formation_energy_eV_per_atom": -1.45, "structure_is_from": "the Materials Project"}, {"formula": "NbS3", "space_group": "P2_1/m", "share_of_atoms": 0.222, "formation_energy_eV_per_atom": -0.973, "structure_is_from": "the Materials Project"}], "energy_above_that_mixture_meV_per_atom": 24}, "structure": {"cell": {"a": 13.057, "b": 3.382, "c": 5.877, "beta": 116.57}, "sites": [["Ti", "2a", 0, 0, 0], ["Nb", "2d", 0, 0.5, 0.5], ["S", "4i", 0.1274, 0, 0.7987], ["S", "4i", 0.3753, 0, 0.7129]], "relaxed_in": "r²SCAN+rVV10", "before_relaxation": {"source": "a calculated one from the Materials Project", "space_group": "C2/m", "cell": {"a": 13.463, "b": 3.402, "c": 5.911, "beta": 116.02}, "sites": [["Ti", "2a", 0, 0, 0], ["Nb", "2d", 0, 0.5, 0.5], ["S", "4i", 0.1233, 0, 0.7956], ["S", "4i", 0.3799, 0, 0.718]]}}, "notes_on_the_results": {"notes": ["Through its 6 S, Ti shares edges with 2 Ti and 4 Nb. Through its 6 S, Nb shares edges with 4 Ti and 2 Nb.", "The strongest bonds, judged by their lengths, form layers, and the shortest contact between those is S–S at 3.45 Å.", "No lower state came from starting with parallel or opposed spins."]}, "run_times": {"relaxation_and_ground_state": ["r²SCAN+rVV10 single point, 4 runs (6 atoms): from 8 s (288 k-points, light settings) to 10 s (360 k-points, light settings) on 4 vCPUs (AMD EPYC), summing to 37 s.", "r²SCAN+rVV10 single point, 7 runs (spin-polarised, light settings): from 6 s (6 atoms, 288 k-points) to 12 s (12 atoms, 180 k-points) on 16 vCPUs (AMD EPYC), summing to 59 s.", "r²SCAN+rVV10 relaxation, 2 runs (6 atoms): 12 s (405 k-points, 7 steps) and 20 s (972 k-points, 6 steps) on 16 vCPUs (AMD EPYC).", "r²SCAN+rVV10 single point with band energies (6 atoms, 384 k-points, bands at 483 k-points): 5 s on 16 vCPUs (AMD EPYC).", "Together these used 28 vCPU-minutes."]}}